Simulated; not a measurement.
{"formula": "LiPaBr4", "space_group": "C2/m", "property": "refractive index and optical absorption", "method": {"name": "r²SCAN+rVV10 by independent particles, moved to HSE06's gap, without excitons, local fields, phonons or spin–orbit coupling", "program": "dft", "known_error": "We have no test on magnets, and in our tests on 54 other crystals with direct gaps over 1.2 eV, it missed the refractive index measured below the gap by 3% on average."}, "notes": ["In a magnet one shift for all transitions is crude, and those within an ion's own shell, which colour many such crystals, are missing. Local fields would lower the index and the absorption most for light polarised perpendicular to its layers. In our tests on four layered semiconductors, that index less the one within the layers was 0.2 to 0.6 too high, so a large birefringence may be half the real one, and a small one many times too small or of the wrong sign. With Pa, spin–orbit coupling could lower the edge by anything from almost nothing to about 1.2 eV, and no value from this spectrum is corrected for that. If p, d or f levels of Pa form a band edge, spin–orbit coupling mixes them, which can brighten a weak or forbidden transition, though not one that parity forbids, and can shrink the spread between polarisations. r²SCAN+rVV10 misplaces the f levels of Pa, so the transitions from or to them are unreliable.", "Spin–orbit coupling, which is left out, splits a partly filled f shell, and may change the gap and this spectrum markedly.", "The onsets share the error of HSE06's gap. We have no test on such magnets, and in our tests on four magnetic dioxides of actinides HSE06 missed the measured gap by 0.3 eV on average.", "Coordinates of k are in the reciprocal axes of the conventional cell.", "The remaining notes are on the crystal's structure and ground state.", "Few compounds of Pa have been made, so a missing competing phase is likelier than usual.", "A partly filled 5f shell has several states in r²SCAN, and a calculation can end in one that is up to 0.1 eV per atom above the lowest, with another gap and another ranking of the magnetic orders.", "r²SCAN puts the filled 5f levels of protactinium too high and the empty ones too low, so the real gap may be much wider than r²SCAN's, as it was by 1.5 to 2 eV in our tests of three dioxides.", "With spin–orbit coupling a gap in r²SCAN+rVV10 is usually too narrow, so it needn't be nearer the real one than the gap without.", "r²SCAN+rVV10 can choose the wrong magnetic order, or give one to a crystal that really has none."], "caution": "The crystal's structure or ground state is in some doubt; see the notes after the results.", "values": {"refractive_index_at_long_wavelengths": 2.21, "electronic_permittivity": 4.98, "refractive_index_at_589_nm": 1.64, "refractive_index_at_589_nm_by_polarisation": {"along b": 0.93, "at 52° from a": 1.94, "at 25° from c": 2.03}, "birefringence_at_long_wavelengths": 0.652, "birefringence_at_589_nm": 1.098, "abbe_number": null, "onset_of_direct_absorption_at_1_per_μm_eV": 0.92, "onset_above_band_gap_eV": 0.0, "onset_of_direct_absorption_at_10_per_μm_eV": 1.89, "direct_absorption_at_589_nm_per_μm": 14, "efficiency_of_an_ideal_solar_cell_0.5_μm_thick_by_direct_absorption_percent": 27.8}, "structure": {"cell": {"a": 14.549, "b": 3.834, "c": 7.13, "beta": 116.54}, "sites": [["Li", "2a", 0, 0, 0], ["Pa", "2d", 0, 0.5, 0.5], ["Br", "4i", 0.1348, 0, 0.8089], ["Br", "4i", 0.3828, 0, 0.7302]], "relaxed_in": "r²SCAN+rVV10", "starting_structure": "a calculated one from the Alexandria database"}, "ground_state": {"method": "r²SCAN+rVV10", "program": "dft", "energy_above_hull_meV_per_atom": 62, "magnetic_order": "ferromagnetic", "kind_of_order_is_decided_in_this_method": false}, "notes_on_the_results": {"notes": ["Every transition is moved up by 0.35 eV, which makes the least direct gap 0.92 eV, as in HSE06. That is also its band gap, to within 0.02 eV.", "The transition across r²SCAN+rVV10's least direct gap, at the zone-boundary point k = (0.5, 0.5, −0.5), is weak: its Kane energy 2|p|²/m is 0.20 eV, as a mean over polarisations. That is summed over the 2 transitions within about 0.03 eV of the lowest. No transition at that point up to 3.0 eV higher has a mean Kane energy of 1 eV.", "Some polarisation reaches 1 per μm at 0.92 eV, and at 2.34 eV all of them do, a spread of 1.42 eV. The first polarisation lies along b and the last at 40° from a, 90° apart.", "Up to 8 eV, the mean ε₂, smoothed by 0.1 eV, has peaks of 1.8 at 1.1 eV, 3.4 at 2.0 eV, 2.7 at 2.7 eV and 4.1 at 6.5 eV.", "Light of 589 nm lies above the direct gap, so the index there is the real part of a complex one, which we haven't tested and which can change fast with the wavelength. The mean index doesn't rise from 656 nm to 486, where it is 2.62 and 2.47, so it has no Abbe number.", "The mean indices, the absorption, its onsets and the efficiency are from n and k averaged over the three principal polarisations, whose permittivities are the eigenvalues of the complex tensor. The electronic permittivity is the mean of those eigenvalues in the static limit, and so needn't be the mean index squared. At 589 nm the three polarisations have indices of 0.93, 1.94 and 2.03, and coefficients 4πk/λ of 39, 1.5 and 0.62 per μm. The onsets that are given for single polarisations are for linear ones, which needn't be these. Where the polarisations differ much, a real film or powder can be far from their mean, depending on its grains' size and orientation. Strong transitions at lower photon energies push at least one polarisation's ε₁ near or below zero there. Local fields and those transitions' lifetimes would move and weaken that resonance, so the values at this wavelength are only rough.", "Sunlight (AM1.5G) offers 52.1 mA/cm² above the band gap of 0.91 eV, of which a film 500 nm thick on a mirror, with no reflection at its front, absorbs 48.5. With only the radiative loss of a perfect absorber with that gap, a film's efficiency would be 27.8%.", "The remaining notes are on the crystal's structure and ground state.", "The ground state's moments on protactinium are the spins alone, without the orbital moments that spin–orbit coupling brings. The real moments on protactinium, and their order, may be quite different, or they may vanish.", "The magnetic order is undecided, since the lowest states are too close to rank with confidence.", "The gap depends on the order: in r²SCAN+rVV10 and on the same k-points, another state, with opposed spins and no net moment, has a gap that is 0.15 eV wider."]}, "run_times": {"this_property": ["HSE06 single point with band energies, 2 runs (6 atoms, 48 k-points, bands at 3 k-points, spin-polarised): 77 s to 2.8 min each on 16 vCPUs.", "PBEsol+U single point, 2 runs (6 atoms, 16 k-points, spin-polarised): 6 to 8 s each on 4 vCPUs (Intel Xeon).", "PBEsol+U search for the lowest filling of the orbitals (6 atoms, 16 k-points, spin-polarised, light settings): 8 s on 4 vCPUs (Intel Xeon).", "r²SCAN+rVV10 single point with independent-particle optics, 2 runs (6 atoms, 270 k-points, spin-polarised): 49 s (1 k-point for the optics, 23 empty bands) and 3.8 min (44 empty bands, k·p interpolation between the k-points) on 16 vCPUs (Intel Xeon).", "Together these used 2.4 vCPU-hours."]}}